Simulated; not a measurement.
{"formula": "Li3Mg2NpS6", "space_group": "C2/m", "property": "magnetic ordering temperature, exchange couplings and magnons", "method": {"name": "r²SCAN fit to collinear orders' energies, with a classical Monte Carlo", "program": "The DFT code and UppASD 6.0.2", "known_error": "Our tests had too few crystals with such spins to give its error."}, "notes": ["These values belong to the calculated collinear order, which may well not be the real one, and another order would have others.", "The couplings are from the energies of collinear orders, with the relaxed crystal held. 10 runs were made, in cells of up to 24 atoms. The k-meshes have 48 to 50 points.", "The Curie–Weiss temperature is much rougher than an ordering temperature, and can have the wrong sign where couplings compete.", "With the same couplings, quantum spins S would have mean-field and Curie–Weiss temperatures (S + 1)/S times as large as these classical ones.", "The remaining notes are on the crystal's structure and ground state.", "A partly filled 5f shell has several states in r²SCAN, and a calculation can end in one that is up to 0.1 eV per atom above the lowest, with another gap and another ranking of the magnetic orders.", "The ground state's moments on neptunium are the spins alone, without the orbital moments that spin–orbit coupling brings. The real moments on neptunium, and their order, may be quite different, or they may vanish.", "r²SCAN puts the filled 5f levels of neptunium too high and the empty ones too low, so the real gap may be much wider than r²SCAN's.", "r²SCAN can choose the wrong magnetic order, or give one to a crystal that really has none."], "caution": "Some of these results are doubtful; see the notes after them.", "structure": {"cell": {"a": 6.436, "b": 11.15, "c": 6.501, "beta": 109.23}, "sites": [["Li", "2a", 0, 0, 0], ["Li", "4g", 0, 0.3352, 0], ["Mg", "4h", 0, 0.167, 0.5], ["Np", "2d", 0, 0.5, 0.5], ["S", "4i", 0.248, 0, 0.7419], ["S", "8j", 0.2471, 0.3337, 0.7439]], "relaxed_in": "r²SCAN", "starting_structure": "a calculated one from the Alexandria database"}, "values": {"neel_temperature_K": null}, "ground_state": {"method": "r²SCAN", "program": "dft", "energy_above_hull_meV_per_atom": 22, "magnetic_order": "antiferromagnetic"}, "notes_on_the_results": {"notes": ["Because of the f moments of Np, none of the figures below is given as a value.", "They are fitted to E = −Σ J e·e over pairs of unit vectors, so a positive J favours parallel spins. There are 5 couplings, out to 8.4 Å, which take in those of longer bonds. They have as many terms as there are energies, so nothing tests the fit. The spins are Np 2.0 μB, by the orders' net moments. Spin–orbit coupling is left out, and the functional describes the f moments of Np badly, so what follows may be far from the truth.", "The chief couplings in meV, each with the first atom's number of such neighbours and how their spins lie: Np–Np −0.74 (2 at 6.44 Å, parallel), −0.73 (4 at 6.44 Å, opposed), +0.07 (2 at 6.50 Å, opposed), −0.09 (2 at 7.49 Å, opposed), +0.15 (4 at 8.36 Å, parallel).", "All of one atom's couplings add up to: Np +2.09 meV. In such a sum each counts as positive where it favours this order. In the model, parallel spins lie 3.0 meV per spin above this order, with the structure held.", "Cooled in UppASD, the model ends in a spiral or canted state, 0.40 meV per spin below this order. That gain is 27.8% of the cooled state's energy. In that state the Np–Np pairs at 6.44 Å that are parallel in this order have a mean cosine of −0.50, and the Np–Np pairs at 6.44 Å that are opposed in this order have a mean cosine of −0.50.", "In a classical Monte Carlo (UppASD) the cooled state orders at 6.4 K, against 11 K in mean field. That state isn't the collinear order that was calculated. The Curie–Weiss temperature is −15 K for these classical spins."]}, "run_times": {"this_property": ["r²SCAN single point, 10 runs (24 atoms, spin-polarised): from 14 s (50 k-points) to 97 s (48 k-points) on 16 vCPUs, summing to 8.7 min.", "UppASD, classical Heisenberg Monte Carlo temperature scan with the model's ground state (2 spins and 14 couplings per cell, supercells of some thousands of spins): 36 s on 16 vCPUs (Intel Xeon).", "Together these used 2.5 vCPU-hours."]}}